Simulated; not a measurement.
{"formula": "Ba2MnTiS6", "space_group": "R-3m", "property": "a calculation that gave no result", "of": {"calculation": "the electrons' response", "settings": {"functional": "hse06"}}, "method": {"name": "the electrons' response in HSE06, for the crystal as relaxed in r²SCAN", "program": "dft"}, "notes": ["The remaining notes are on the crystal's structure and ground state.", "r²SCAN can choose the wrong magnetic order, or give one to a crystal that really has none."], "caution": "The crystal's structure or ground state is in some doubt; see the notes after the results.", "structure": {"cell": {"a": 6.772, "c": 33.907}, "sites": [["Ba", "6c", 0, 0, 0.1223], ["Ba", "6c", 0, 0, 0.2955], ["Mn", "3a", 0, 0, 0], ["Mn", "3b", 0, 0, 0.5], ["Ti", "6c", 0, 0, 0.4142], ["S", "18h", 0.1602, 0.8398, 0.4586], ["S", "18h", 0.1633, 0.8367, 0.0406]], "relaxed_in": "r²SCAN", "starting_structure": "a calculated one from the Alexandria database"}, "ground_state": {"method": "r²SCAN", "program": "dft", "energy_above_hull_meV_per_atom": 55, "magnetic_order": "antiferromagnetic"}, "notes_on_the_results": {"notes": ["It was stopped before it finished.", "The remaining notes are on the crystal's structure and ground state.", "Calculated moments can open a gap as narrow as this crystal's in one that is really a metal, as r²SCAN's do in TaSe₂, though a real gap may also be wider."]}, "run_times": {"this_calculation": ["HSE06 single point (40 atoms, 12 k-points, spin-polarised): 4.6 min on 16 vCPUs (Intel Xeon).", "HSE06 DFPT permittivity and Born charges with their ground state, unfinished (40 atoms, 12 k-points, spin-polarised): 10 h on 32 vCPUs (Intel Xeon).", "Together these used 321 vCPU-hours."]}}